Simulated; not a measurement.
{"formula": "NaClO3", "space_group": "P2_13", "property": "the elastic constants, and the bulk, shear and Young's moduli", "method": {"name": "small strains, starting from the crystal as relaxed in r²SCAN+rVV10", "program": "our DFT code", "run_in": "r²SCAN+rVV10", "as_run": ["Our DFT code strained the relaxed crystal, in r²SCAN+rVV10."], "in_general": "The cell is strained slightly along each independent direction, its atoms are relaxed, and the elastic constants are read from the stresses, in the ground state's own method and magnetic order. The moduli are Hill's means for a dense polycrystal at 0 K. They say how a perfect crystal gives at first, and nothing of when it yields or breaks. Our DFT code, VASP or ABINIT gives the forces and stresses, and our own scripts fit the constants to them. Outside our DFT code they also relax the atoms, and they correct VASP's stress for its cutoff."}, "notes": ["Our DFT code strained the relaxed crystal, in r²SCAN+rVV10."], "values": {"bulk_modulus_in_GPa": 35, "shear_modulus_in_GPa": 17, "Young's_modulus_in_GPa": 43}, "structure": {"cell": {"a": 6.477}, "sites": [["Na", "4a", 0.0699, 0.0699, 0.0699], ["Cl", "4a", 0.414, 0.414, 0.414], ["O", "12b", 0.0008, 0.2014, 0.4059]], "relaxed_in": "r²SCAN+rVV10", "starting_structure": "a measured one from the Crystallography Open Database"}, "notes_on_the_results": {"notes": ["Elastic constants in GPa (atoms relaxed under strains of about 1%): C₁₁ = 66.1, C₁₂ = 18.9, C₄₄ = 13.4.", "A polycrystal, by Hill's mean: bulk modulus 34.6 GPa, shear modulus 16.8 GPa, Young's modulus 43.5 GPa, Poisson's ratio 0.29."]}, "run_times": {"this_calculation": ["Our DFT code, r²SCAN+rVV10 relaxation in a fixed cell for the elastic constants, 3 runs (20 atoms, 5×5×5 k-mesh): from 8 s (1 step) to 1.9 min (8 steps) on 16 vCPUs, summing to 3.3 min."]}}